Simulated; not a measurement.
{"formula": "TiNi5Pt6", "space_group": "C2/m", "property": "relaxed structure and formation energy", "method": {"name": "r²SCAN", "program": "our DFT code", "known_error": "On magnetic metals in our tests, it missed measured formation enthalpies by 0.08 eV per atom and volumes by 2% on average. Its competing phases and elements may have used any of our builds. Put on one zero, their energies agreed within 0.13 meV per atom in nine of ten, but about one magnetic run in fifty ended in another state."}, "notes": ["A learned potential took the relaxation's first steps, and DFT finished it. No distortion of lower symmetry was looked for, except any that an order of spins or orbitals brings, so the crystal may be unstable against one.", "The values with spin–orbit coupling rest on a further run, with no atom moved and the spins started along c. All the others leave it out. In our tests on six compounds, our DFT code and VASP differed by 0.01 eV per atom on average in the coupling's effect on the formation energy.", "The hull is built from a list of measured and predicted phases of these elements, in the same method. Most of those were relaxed by a learned potential and then loosely by DFT, which in a few left the potential's cell as it was.", "In our tests the cohesive energies of 22 transition metals missed by 0.4 eV per atom on average, and a compound carries its elements' errors in proportion.", "The states at the Fermi level are averaged over about 0.1 eV.", "A label such as Ni1 counts that element's sites, in the structure's order.", "The formation energy is relative to ω-Ti (lower in r²SCAN than its usual form), ferromagnetic fcc Ni and fcc Pt.", "r²SCAN can give a metal moments that are too large, or that the real one lacks, and can choose the wrong order."], "structure": {"cell": {"a": 13.053, "b": 5.453, "c": 4.538, "beta": 93.23}, "sites": [["Ti", "2a", 0, 0, 0], ["Ni", "2b", 0, 0.5, 0], ["Ni", "4i", 0.1648, 0, 0.6643], ["Ni", "4i", 0.3333, 0, 0.3312], ["Pt", "4h", 0, 0.2531, 0.5], ["Pt", "8j", 0.167, 0.2514, 0.1664]], "relaxed_in": "r²SCAN", "before_relaxation": {"source": "a calculated one from the Alexandria database", "space_group": "C2/m", "cell": {"a": 13.153, "b": 5.485, "c": 4.575, "beta": 92.98}, "sites": [["Ti", "2a", 0, 0, 0], ["Ni", "2b", 0, 0.5, 0], ["Ni", "4i", 0.1638, 0, 0.6658], ["Ni", "4i", 0.3342, 0, 0.3296], ["Pt", "4h", 0, 0.2532, 0.5], ["Pt", "8j", 0.1673, 0.2508, 0.1685]]}}, "values": {"formation_energy_eV_per_atom": -0.352, "energy_above_hull_meV_per_atom": 28, "cohesive_energy_eV_per_atom": 5.52, "band_gap_eV": 0.0, "states_at_fermi_level_per_eV_per_atom": 0.93, "unenhanced_sommerfeld_coefficient_mJ_per_K2_per_mol_of_atoms": 2.19, "density_g_per_cm3": 15.57, "volume_Å3_per_atom": 13.44, "magnetic_order": "ferromagnetic", "kind_of_order_is_decided_in_this_method": true, "net_moment_μB_per_formula_unit": 5.37, "formation_energy_with_spin_orbit_eV_per_atom": -0.341, "band_gap_with_spin_orbit_eV": 0.0, "states_at_fermi_level_with_spin_orbit_per_eV_per_atom": 0.95, "dimensions_of_bonding": 3, "is_polar": false, "nearest_neighbours_Å": {"Ni–Pt": 2.63, "Ti–Pt": 2.65}, "neighbours": {"Ti": "8 Pt (4 at 2.65 and 4 at 2.66 Å) and 4 Ni (2 at 2.70 and 2 at 2.73 Å) [cuboctahedron]", "Ni1": "8 Pt at 2.64 Å, 2 Ni at 2.71 Å and 2 Ti at 2.73 Å [cuboctahedron]", "Ni2": "8 Pt (2 at 2.63, 2 at 2.64 and 4 at 2.66 Å), 1 Ti at 2.70 Å and 3 Ni (2 at 2.73 and 1 at 2.74 Å) [cuboctahedron]", "Ni3": "8 Pt (2 at 2.63, 4 at 2.64 and 2 at 2.65 Å) and 4 Ni (1 at 2.71, 2 at 2.73 and 1 at 2.74 Å) [cuboctahedron]", "Pt1": "6 Ni (2 at 2.63 and 4 at 2.64 Å), 2 Ti at 2.66 Å and 4 Pt (1 at 2.69, 2 at 2.72 and 1 at 2.76 Å) [cuboctahedron]", "Pt2": "7 Ni at 2.63 to 2.66 Å, 1 Ti at 2.65 Å and 4 Pt (2 at 2.71, 1 at 2.72 and 1 at 2.74 Å) [cuboctahedron]"}, "lowest_mixture_of_other_formulas": [{"formula": "Ni3Pt", "space_group": "Pm-3m", "share_of_atoms": 0.333, "formation_energy_eV_per_atom": -0.09, "structure_is_from": "the Materials Project"}, {"formula": "NiPt", "space_group": "P4/mmm", "share_of_atoms": 0.333, "formation_energy_eV_per_atom": -0.132, "structure_is_from": "the Materials Project"}, {"formula": "TiPt3", "space_group": "P6_3/mmc", "share_of_atoms": 0.333, "formation_energy_eV_per_atom": -0.919, "structure_is_from": "the Materials Project"}], "energy_above_that_mixture_meV_per_atom": 28}, "notes_on_the_results": {"notes": ["Another structure of this formula, one from Alexandria in space group Cmmm, lies 19 meV per atom below the crystal. That structure has a formation energy of −0.371 eV per atom and 13.4 Å³ per atom, and is listed with 12 atoms in its primitive cell. On its own mesh of k-points, that structure's gap is zero in r²SCAN."]}, "run_times": {"relaxation_and_ground_state": ["The learned potential PET-OMat, first guess at the structure, which DFT may not use (12 atoms): 10 s on 4 vCPUs (Intel Xeon).", "Our DFT code, r²SCAN single point, 2 runs (12 atoms): 37 s (270 k-points, light settings) and 42 s (60 k-points, spin-polarised) on 4 vCPUs (Intel Xeon).", "Our DFT code, r²SCAN single point, 36 runs (spin-polarised): from 8 s (12 atoms, 270 k-points, light settings) to 5.3 min (48 atoms, 180 k-points) on 16 vCPUs, summing to 47 min.", "Our DFT code, r²SCAN relaxation, 3 runs (spin-polarised): from 40 s (12 atoms, 240 k-points, 4 steps) to 9.0 min (48 atoms, 80 k-points, 6 steps) on 16 vCPUs (Intel Xeon), summing to 12 min.", "Our DFT code, r²SCAN single point with band energies (12 atoms, 720 k-points, bands at 396 k-points, spin-polarised): 1.9 min on 16 vCPUs (Intel Xeon).", "Our DFT code, r²SCAN single point with density of states (12 atoms, 135 k-points, 1,080-point k-mesh for the density of states, spin-polarised): 46 s on 16 vCPUs (Intel Xeon).", "Our DFT code, r²SCAN+SOC single point with density of states (12 atoms, 135 k-points, 1,080-point k-mesh for the density of states): 96 s on 16 vCPUs (AMD EPYC).", "Together these used 17 vCPU-hours."]}}